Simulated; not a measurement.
{"material": "Pt₃Si on AlGaN₂(10-10)", "family": "contacts to nitride semiconductors", "design": {"semiconductor": "AlGaN2", "face": "(10-10)", "contact": "Pt3Si"}, "name": "Pt₃Si on AlGaN₂(10-10)", "semiconductor": "AlGaN2", "semiconductor_face": "(10-10)", "contact": "Pt3Si", "contact_structure": "cementite type", "contact_space_group": "Pnma", "spin": "none, so any magnetic order is left out", "terminating_element": null, "segregated_element": null, "method": "Periodic cells of alternating semiconductor and contact, each with two interfaces and its own orientation of the contact, which takes the strain. The learned potential PET-MAD chose each cell's endings and arrangement. Our DFT code then relaxed all but the semiconductor's middle in r²SCAN (PAW, 480 eV). A barrier joins r²SCAN's Fermi level to the bulk's HSE06 band edges through the electrostatic potential in that middle, with spin–orbit coupling in the valence edge. It is the named face's, and the interface energy is the mean of that face's and the opposite one's. The interface energy is against the bulk semiconductor and the strained contact, whose strain energy is the learned potential's, at the chemical potentials given, which are in the middle of any range that is left free, and against the pure element for any added atoms. That with no reservoir has each cell at the potentials that favour it least, of those that the two crystals allow with the difference between the two mixed elements held as given. A relaxation has settled once its forces are under 0.12 eV/Å and the next step promises under 0.03 eV, or once they are under 0.35 eV/Å and two steps have gained under 0.03 eV.", "check_against_measurements": {"summary": "This method failed its comparison with measurements on such contacts. Against published electron barriers of 13 contacts on GaN and AlN, it was 1.16 eV off (root mean square), though studies of n-type and p-type layers differ by more than that among themselves. Within one study, the difference between two contacts was 1.00 eV off, which is worse than the 0.42 eV of predicting none. AlGaN₂, BN, most compounds and interface energies are unchecked. That comparison came before the search was made to favour stoichiometric faces, and a rerun of most of its cases was still worse than predicting none. The calculated gaps of GaN and AlN are 3.15 and 5.61 eV, against a measured 3.43 (Liu et al., MRS Proceedings) and 6.02 (Physical Review B 82, 075208, 2010). So these values are this method's, and aren't known to be a real contact's.", "properties": {}}, "notes": ["with one cell, the barrier is that of the arrangement found, and another search could give a different one", "this face is nonpolar, but the ordered crystal's two sides differ, so the barrier is one side's, and is rough, as the potential's slope in the semiconductor's middle is followed in a straight line to the face", "every interface is clean and at 0 K; the search lets the outer 3 to 4 Å of each crystal mix, which for a reactive metal can take up most or all of the contact, as that may be only 11 Å thick", "the search is short and can miss the lowest arrangement, and the barriers have no image lowering or band bending", "the k-mesh is shifted to leave out the zone's centre, so states at a band's very edge aren't sampled; a negative barrier means that the Fermi level lies in the band, and its size is rough", "VASP supplied the band edges' small steps from the k-mesh to the true extrema, and the spin–orbit shift", "the two mixed elements' chemical potentials differ as the energies of formation of AlN and GaN do, or as nearly as the contact allows", "in choosing the cells, any more or less N than a stoichiometric face has was priced at whichever end of the semiconductor's range of chemical potentials favours it least", "AlGaN₂ is an ordered crystal, which stands for the alloy with equal parts"], "electron_barrier_eV": 1.85, "hole_barrier_eV": 2.34, "hse06_band_gap_eV": 4.18, "interface_energy_J_per_m2": 1.16, "interface_energy_with_no_reservoir_J_per_m2": 1.47, "values_are": "means over the cells", "cells_without_a_result": 0, "barrier_standard_error_eV": 0.27, "barrier_standard_error_is": "from the 0.27 eV by which such a contact's cells usually scatter", "chemical_potentials_against_the_elements_eV": {"Al": -2.6, "Ga": -0.65, "N": -0.65, "Pt": -0.36, "Si": -1.07}, "cells": [{"contact_face": "(010)", "contact_strains_percent": [6.7, -4.1], "area_angstrom2": 64.1, "formula": "Al36Ga36N72Pt41Si16", "electron_barrier_eV": 1.85, "hole_barrier_eV": 2.34, "interface_energy_J_per_m2": 1.16, "rough_electron_barrier_at_the_opposite_face_eV": 1.75, "k_mesh": [4, 4, 1], "largest_force_eV_per_angstrom": 0.093, "relaxation_settled": true, "thickest_mixed_layer_angstrom": 0.0, "contact_atoms": 57, "contact_atoms_over_3.6_angstrom_from_the_semiconductors": 35, "structure_from_the_learned_potential": {"lattice_angstrom": [[3.145, 5.098, 0.0], [-9.436, 5.098, 0.0], [1.684, -0.665, 38.513]], "species": ["Pt", "Pt", "Pt", "Pt", "Pt", "Si", "Pt", "Pt", "Pt", "Pt", "Pt", "Pt", "Pt", "Si", "Si", "Si", "N", "Al", "Al", "Al", "Al", "N", "N", "N", "Ga", "N", "N", "Ga", "N", "N", "Ga", "Ga", "N", "N", "Al", "N", "Al", "Al", "Al", "N", "N", "N", "N", "N", "Ga", "Ga", "Ga", "Ga", "Al", "N", "Al", "N", "Al", "N", "Al", "N", "Ga", "N", "Ga", "N", "Ga", "N", "Ga", "N", "Al", "N", "Al", "N", "Al", "N", "Al", "N", "Ga", "N", "Ga", "N", "Ga", "N", "Ga", "N", "Al", "N", "Al", "N", "Al", "N", "Al", "N", "Ga", "N", "Ga", "N", "Ga", "N", "Ga", "N", "Al", "N", "Al", "N", "Al", "N", "Al", "N", "Ga", "N", "Ga", "N", "Ga", "N", "Ga", "N", "Al", "N", "Al", "N", "Al", "N", "Al", "N", "Ga", "N", "Ga", "N", "Ga", "N", "Ga", "N", "Al", "Al", "Al", "Al", "N", "N", "N", "N", "N", "N", "Ga", "N", "N", "Ga", "Ga", "Ga", "Al", "Al", "N", "Al", "N", "Al", "N", "N", "N", "N", "Ga", "N", "N", "Ga", "Ga", "Ga", "Si", "Si", "Si", "Pt", "Pt", "Pt", "Pt", "Pt", "Pt", "Pt", "Pt", "Si", "Pt", "Pt", "Pt", "Pt", "Pt", "Pt", "Pt", "Si", "Si", "Si", "Si", "Pt", "Pt", "Pt", "Pt", "Pt", "Pt", "Pt", "Pt", "Pt", "Pt", "Pt", "Pt", "Si", "Si", "Si", "Si", "Pt", "Pt"], "cartesian_positions_angstrom": [[-3.649, 6.664, -15.926], [0.139, 0.951, -15.945], [0.696, 3.801, -15.782], [-4.535, 3.575, -15.766], [-5.602, 8.332, -15.065], [-6.7, 4.282, -14.814], [-1.594, 2.655, -14.556], [-2.858, 5.019, -13.838], [-0.388, 5.841, -13.786], [-5.376, 5.805, -13.662], [2.034, 4.845, -13.676], [-8.094, 6.036, -13.473], [-2.634, 7.766, -13.377], [0.24, 3.102, -13.203], [-3.424, 2.922, -13.034], [-6.555, 7.792, -12.995], [0.005, 3.276, -11.428], [-0.002, 5.2, -11.394], [-6.299, 5.069, -11.36], [-6.295, 10.2, -11.374], [-3.132, 5.127, -11.364], [-3.142, 8.292, -11.332], [-6.285, 8.267, -11.33], [-3.179, 3.191, -11.314], [-1.552, 2.558, -10.48], [1.58, 5.709, -10.455], [-4.713, 5.658, -10.45], [-4.689, 7.6, -10.456], [-1.576, 5.681, -10.427], [-7.874, 5.667, -10.418], [-7.897, 7.62, -10.419], [-1.612, 7.63, -10.386], [-1.564, 3.204, -8.662], [-4.719, 8.288, -8.644], [1.573, 5.116, -8.621], [1.564, 3.22, -8.642], [-1.569, 5.096, -8.61], [-4.718, 5.098, -8.608], [-7.866, 5.08, -8.597], [-4.719, 3.21, -8.601], [-0.001, 0.58, -7.721], [-6.295, 5.676, -7.721], [-3.143, 5.675, -7.72], [0.003, 5.68, -7.723], [-6.294, 7.639, -7.72], [-3.136, 2.545, -7.715], [-0.002, 2.545, -7.713], [-3.151, 7.638, -7.701], [-3.144, 5.104, -5.892], [-3.142, 3.211, -5.91], [0.002, 5.108, -5.895], [-0.001, 3.213, -5.911], [-6.29, 5.107, -5.891], [-3.148, 8.311, -5.902], [-0.001, 0.008, -5.893], [-6.293, 8.308, -5.914], [-4.718, 2.55, -4.994], [-1.573, 5.681, -4.994], [-1.573, 2.55, -4.994], [1.573, 5.681, -4.994], [-4.718, 7.647, -4.994], [-4.718, 5.681, -4.994], [1.573, 2.55, -4.994], [-7.864, 5.681, -4.994], [-1.573, 5.109, -3.178], [-1.573, 3.217, -3.178], [1.573, 5.109, -3.178], [1.573, 3.217, -3.178], [-4.718, 5.109, -3.178], [-4.718, 3.217, -3.178], [-7.864, 5.109, -3.178], [-4.718, 8.314, -3.178], [-3.145, 2.55, -2.27], [0.0, 5.681, -2.27], [0.0, 2.55, -2.27], [0.0, 0.584, -2.27], [-3.145, 7.647, -2.27], [-3.145, 5.681, -2.27], [-6.291, 7.647, -2.27], [-6.291, 5.681, -2.27], [0.0, 5.109, -0.454], [0.0, 3.217, -0.454], [0.0, 0.012, -0.454], [-6.291, 8.314, -0.454], [-3.145, 5.109, -0.454], [-3.145, 3.217, -0.454], [-6.291, 5.109, -0.454], [-3.145, 8.314, -0.454], [-1.573, 2.55, 0.454], [1.573, 5.681, 0.454], [1.573, 2.55, 0.454], [-7.864, 5.681, 0.454], [-4.718, 2.55, 0.454], [-1.573, 5.681, 0.454], [-4.718, 7.647, 0.454], [-4.718, 5.681, 0.454], [1.573, 5.109, 2.27], [1.573, 3.217, 2.27], [-7.864, 5.109, 2.27], [-4.718, 8.314, 2.27], [-1.573, 5.109, 2.27], [-1.573, 3.217, 2.27], [-4.718, 5.109, 2.27], [-4.718, 3.217, 2.27], [0.0, 2.55, 3.178], [0.0, 0.584, 3.178], [-6.291, 7.647, 3.178], [-6.291, 5.681, 3.178], [-3.145, 2.55, 3.178], [0.0, 5.681, 3.178], [-3.145, 7.647, 3.178], [-3.145, 5.681, 3.178], [0.0, 0.012, 4.994], [-6.291, 8.314, 4.994], [-6.291, 5.109, 4.994], [-3.145, 8.314, 4.994], [0.0, 5.109, 4.994], [0.0, 3.217, 4.994], [-3.145, 5.109, 4.994], [-3.145, 3.217, 4.994], [1.578, 2.552, 5.897], [-7.86, 5.686, 5.9], [-4.715, 7.648, 5.903], [-4.719, 5.683, 5.914], [-1.577, 2.55, 5.887], [1.574, 5.685, 5.893], [-4.722, 2.557, 5.904], [-1.578, 5.691, 5.898], [-7.85, 5.109, 7.699], [1.576, 5.11, 7.693], [-1.587, 5.119, 7.699], [-4.716, 5.108, 7.725], [-1.586, 3.224, 7.704], [-4.705, 8.313, 7.733], [1.591, 3.214, 7.731], [-4.736, 3.216, 7.739], [-0.004, 5.699, 8.572], [0.011, 0.593, 8.589], [-0.011, 2.551, 8.574], [-6.29, 5.684, 8.642], [-3.149, 5.677, 8.656], [-3.152, 2.56, 8.618], [-6.265, 7.652, 8.643], [-3.152, 7.638, 8.667], [-0.05, 5.118, 10.352], [-9.398, 5.139, 10.381], [-0.045, 3.24, 10.378], [-6.304, 5.086, 10.43], [-6.223, 8.36, 10.477], [-3.13, 5.088, 10.474], [-3.164, 3.208, 10.454], [-3.161, 8.294, 10.516], [1.574, 5.67, 11.19], [-7.865, 5.83, 11.27], [1.558, 2.74, 11.272], [-4.737, 5.648, 11.351], [-1.553, 5.665, 11.308], [-1.583, 2.63, 11.373], [-1.559, 7.59, 11.42], [-4.713, 7.704, 11.563], [1.347, 5.365, 12.896], [-4.907, 5.182, 13.046], [-7.824, 5.929, 13.036], [-0.916, 5.249, 13.45], [-6.873, 3.928, 13.74], [1.036, 3.094, 13.686], [-4.307, 2.989, 13.828], [-1.585, 2.438, 13.807], [-5.854, 7.212, 13.95], [-3.266, 6.363, 14.233], [-6.355, 9.964, 14.346], [-2.555, 4.292, 15.055], [-7.49, 5.956, 15.722], [0.639, 5.138, 15.822], [-4.831, 4.81, 16.023], [-0.308, 2.258, 16.163], [-4.148, 7.984, 16.304], [-1.677, 4.39, 17.246], [-6.203, 7.083, 17.82], [-3.389, 6.075, 17.487], [1.34, 3.347, 17.419], [-6.954, 4.76, 17.681], [-2.3, 1.927, 17.426], [-4.596, 2.423, 17.34], [-9.496, 4.931, 17.463], [-4.861, 4.795, 18.864], [-0.226, 2.416, 18.994], [-3.871, 7.889, 19.188], [0.695, 5.264, 18.991], [-2.964, 2.937, 19.699], [-7.98, 5.382, 19.755], [-2.03, 5.851, 19.65], [-6.938, 8.531, 19.983], [-5.38, 3.41, 21.339], [-0.972, 0.612, 21.711], [-0.038, 6.182, 21.19], [-4.893, 8.548, 21.319], [-3.522, 4.906, 21.223], [0.855, 2.12, 21.249], [-5.468, 6.278, 21.105], [-0.712, 3.87, 21.3]]}, "structure_relaxed_in_r2scan": {"lattice_angstrom": [[3.145, 5.098, 0.0], [-9.436, 5.098, 0.0], [1.476, -0.747, 38.493]], "species": ["Pt", "Pt", "Pt", "Pt", "Pt", "Si", "Pt", "Pt", "Pt", "Pt", "Pt", "Pt", "Pt", "Si", "Si", "Si", "N", "Al", "Al", "Al", "Al", "N", "N", "N", "Ga", "N", "N", "Ga", "N", "N", "Ga", "Ga", "N", "N", "Al", "N", "Al", "Al", "Al", "N", "N", "N", "N", "N", "Ga", "Ga", "Ga", "Ga", "Al", "N", "Al", "N", "Al", "N", "Al", "N", "Ga", "N", "Ga", "N", "Ga", "N", "Ga", "N", "Al", "N", "Al", "N", "Al", "N", "Al", "N", "Ga", "N", "Ga", "N", "Ga", "N", "Ga", "N", "Al", "N", "Al", "N", "Al", "N", "Al", "N", "Ga", "N", "Ga", "N", "Ga", "N", "Ga", "N", "Al", "N", "Al", "N", "Al", "N", "Al", "N", "Ga", "N", "Ga", "N", "Ga", "N", "Ga", "N", "Al", "N", "Al", "N", "Al", "N", "Al", "N", "Ga", "N", "Ga", "N", "Ga", "N", "Ga", "N", "Al", "Al", "Al", "Al", "N", "N", "N", "N", "N", "N", "Ga", "N", "N", "Ga", "Ga", "Ga", "Al", "Al", "N", "Al", "N", "Al", "N", "N", "N", "N", "Ga", "N", "N", "Ga", "Ga", "Ga", "Si", "Si", "Si", "Pt", "Pt", "Pt", "Pt", "Pt", "Pt", "Pt", "Pt", "Si", "Pt", "Pt", "Pt", "Pt", "Pt", "Pt", "Pt", "Si", "Si", "Si", "Si", "Pt", "Pt", "Pt", "Pt", "Pt", "Pt", "Pt", "Pt", "Pt", "Pt", "Pt", "Pt", "Si", "Si", "Si", "Si", "Pt", "Pt"], "cartesian_positions_angstrom": [[-3.763, 6.712, -16.106], [0.187, 0.739, -16.143], [0.715, 3.569, -15.87], [-4.536, 3.104, -15.647], [-5.358, 8.636, -14.796], [-6.341, 4.241, -14.468], [-1.49, 2.453, -14.452], [-2.984, 4.799, -14.086], [-0.482, 5.675, -13.71], [-5.256, 6.06, -13.594], [1.994, 4.862, -13.72], [-8.07, 6.062, -13.556], [-2.679, 7.384, -13.263], [0.267, 3.15, -13.136], [-3.447, 2.799, -13.038], [-6.618, 7.866, -12.968], [0.014, 3.278, -11.36], [-0.011, 5.19, -11.33], [-6.285, 5.125, -11.4], [-6.278, 10.24, -11.403], [-3.149, 5.166, -11.457], [-3.147, 8.342, -11.353], [-6.305, 8.312, -11.299], [-3.182, 3.208, -11.344], [-1.569, 2.575, -10.477], [1.588, 5.73, -10.445], [-4.703, 5.684, -10.439], [-4.686, 7.63, -10.469], [-1.601, 5.696, -10.42], [-7.864, 5.688, -10.408], [-7.887, 7.631, -10.39], [-1.626, 7.656, -10.408], [-1.572, 3.218, -8.65], [-4.72, 8.302, -8.636], [1.577, 5.13, -8.624], [1.566, 3.234, -8.613], [-1.586, 5.113, -8.619], [-4.716, 5.115, -8.625], [-7.863, 5.094, -8.61], [-4.72, 3.222, -8.603], [0.001, 0.592, -7.712], [-6.292, 5.685, -7.714], [-3.149, 5.686, -7.706], [-0.002, 5.688, -7.721], [-6.289, 7.645, -7.719], [-3.143, 2.552, -7.721], [-0.007, 2.555, -7.714], [-3.151, 7.647, -7.709], [-3.146, 5.106, -5.897], [-3.142, 3.211, -5.904], [-0.0, 5.111, -5.902], [-0.002, 3.216, -5.903], [-6.29, 5.108, -5.899], [-3.147, 8.312, -5.898], [-0.001, 0.01, -5.898], [-6.291, 8.31, -5.905], [-4.718, 2.55, -4.994], [-1.573, 5.681, -4.994], [-1.573, 2.55, -4.994], [1.573, 5.681, -4.994], [-4.718, 7.647, -4.994], [-4.718, 5.681, -4.994], [1.573, 2.55, -4.994], [-7.864, 5.681, -4.994], [-1.573, 5.109, -3.178], [-1.573, 3.217, -3.178], [1.573, 5.109, -3.178], [1.573, 3.217, -3.178], [-4.718, 5.109, -3.178], [-4.718, 3.217, -3.178], [-7.864, 5.109, -3.178], [-4.718, 8.314, -3.178], [-3.145, 2.55, -2.27], [0.0, 5.681, -2.27], [0.0, 2.55, -2.27], [0.0, 0.584, -2.27], [-3.145, 7.647, -2.27], [-3.145, 5.681, -2.27], [-6.291, 7.647, -2.27], [-6.291, 5.681, -2.27], [0.0, 5.109, -0.454], [0.0, 3.217, -0.454], [0.0, 0.012, -0.454], [-6.291, 8.314, -0.454], [-3.145, 5.109, -0.454], [-3.145, 3.217, -0.454], [-6.291, 5.109, -0.454], [-3.145, 8.314, -0.454], [-1.573, 2.55, 0.454], [1.573, 5.681, 0.454], [1.573, 2.55, 0.454], [-7.864, 5.681, 0.454], [-4.718, 2.55, 0.454], [-1.573, 5.681, 0.454], [-4.718, 7.647, 0.454], [-4.718, 5.681, 0.454], [1.573, 5.109, 2.27], [1.573, 3.217, 2.27], [-7.864, 5.109, 2.27], [-4.718, 8.314, 2.27], [-1.573, 5.109, 2.27], [-1.573, 3.217, 2.27], [-4.718, 5.109, 2.27], [-4.718, 3.217, 2.27], [0.0, 2.55, 3.178], [0.0, 0.584, 3.178], [-6.291, 7.647, 3.178], [-6.291, 5.681, 3.178], [-3.145, 2.55, 3.178], [0.0, 5.681, 3.178], [-3.145, 7.647, 3.178], [-3.145, 5.681, 3.178], [0.0, 0.012, 4.994], [-6.291, 8.314, 4.994], [-6.291, 5.109, 4.994], [-3.145, 8.314, 4.994], [0.0, 5.109, 4.994], [0.0, 3.217, 4.994], [-3.145, 5.109, 4.994], [-3.145, 3.217, 4.994], [1.577, 2.558, 5.905], [-7.86, 5.694, 5.893], [-4.716, 7.653, 5.908], [-4.719, 5.689, 5.903], [-1.576, 2.556, 5.894], [1.575, 5.692, 5.885], [-4.721, 2.56, 5.91], [-1.577, 5.697, 5.889], [-7.851, 5.129, 7.702], [1.576, 5.129, 7.694], [-1.587, 5.137, 7.701], [-4.717, 5.123, 7.722], [-1.582, 3.242, 7.7], [-4.707, 8.333, 7.724], [1.591, 3.233, 7.729], [-4.73, 3.23, 7.731], [0.0, 5.722, 8.56], [0.008, 0.622, 8.581], [-0.01, 2.579, 8.589], [-6.287, 5.714, 8.626], [-3.154, 5.701, 8.634], [-3.145, 2.583, 8.627], [-6.265, 7.679, 8.652], [-3.152, 7.66, 8.666], [-0.063, 5.161, 10.357], [-9.402, 5.183, 10.382], [-0.047, 3.278, 10.387], [-6.289, 5.128, 10.426], [-6.224, 8.405, 10.469], [-3.119, 5.13, 10.471], [-3.147, 3.245, 10.449], [-3.158, 8.339, 10.487], [1.562, 5.707, 11.191], [-7.857, 5.888, 11.237], [1.562, 2.789, 11.282], [-4.724, 5.704, 11.342], [-1.554, 5.721, 11.272], [-1.582, 2.672, 11.4], [-1.556, 7.626, 11.398], [-4.701, 7.764, 11.562], [1.364, 5.37, 12.897], [-4.886, 5.251, 13.049], [-7.804, 5.972, 13.002], [-0.812, 5.38, 13.672], [-6.956, 3.968, 13.73], [1.09, 3.119, 13.713], [-4.469, 3.027, 13.795], [-1.521, 2.469, 13.836], [-5.831, 7.269, 13.896], [-3.331, 6.411, 14.413], [-6.331, 10.136, 14.348], [-2.73, 4.238, 14.766], [-7.159, 5.806, 15.719], [0.683, 5.032, 16.022], [-4.591, 4.759, 16.377], [-0.078, 2.124, 16.246], [-3.773, 8.216, 16.459], [-1.864, 4.232, 16.907], [-5.886, 7.076, 17.72], [-3.233, 6.22, 17.668], [1.432, 3.243, 17.62], [-6.984, 4.973, 18.05], [-2.192, 1.903, 17.407], [-4.401, 1.927, 16.499], [-9.286, 4.627, 17.065], [-4.803, 5.015, 19.209], [-0.497, 2.764, 19.054], [-3.674, 8.005, 19.285], [1.079, 5.268, 19.01], [-3.577, 2.563, 19.363], [-8.727, 5.079, 19.716], [-1.976, 5.281, 19.512], [-7.223, 7.751, 19.906], [-5.479, 3.446, 21.562], [-1.286, 0.322, 21.948], [-0.196, 5.931, 21.008], [-5.191, 8.227, 21.154], [-3.301, 4.227, 21.184], [0.471, 1.803, 21.255], [-5.057, 6.082, 21.969], [-0.81, 3.687, 21.734]]}}], "notes_on_the_results": {"notes": ["the search could add or remove atoms at the chemical potentials given, as if from a reservoir, and the interface energy includes what that gained; had the two crystals been their only source, with pure elements left over or the alloy's proportions shifted, the same cells would give 1.47 J/m², or less if those elements reacted in turn"]}, "run_times": ["structure search with the learned potential PET-MAD (201 atoms): 888 s on 16 vCPUs (AMD EPYC).", "r²SCAN relaxation in our DFT code (201 atoms): 472 s on 16 vCPUs (Intel Xeon).", "r²SCAN single point in our DFT code (201 atoms): 3,052 s on 16 vCPUs (Intel Xeon)."]}